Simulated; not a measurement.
{"step": "SiH3Cl* → SiH3* + Cl*", "face": "C54-TiSi₂(131)", "about": "Part of a network of reactions for the thermal atomic layer deposition of TiSi2 on itself. The slab was cut from the crystal at rev-vdW-DF2's lattice (a = 4.805, b = 8.267, c = 8.541 Å), and is 7.5 Å thick, with its lowest 50% of atoms held and Si and Ti outermost. In rev-vdW-DF2 its surface energy is 10% above that of the lowest face that was tried, (111), at chemical potentials midway between those of the film's equilibria with its two neighbouring solids. In rev-vdW-DF2's tests of this slab with Cl, CO and an adatom, a finer k-mesh than the energies' moved an energy of adsorption by up to 0.01 eV (0.8%), a wider cell (where the site was the same) by 0.008 eV (0.5%), and more held layers by 0.01 eV (0.7%), where the percentages are of those energies' mean size. By rev-vdW-DF2's static energies this ending would take up more Si even at the film's Si-poor limit, so a lone fragment here binds to a face that would probably be partly covered. The film is taken to be this form of the crystal, though it may grow in another, or be amorphous.", "method": "Plane-wave PAW DFT in our DFT code. rev-vdW-DF2 made the structures and vibrations, from starts that learned potentials proposed, and r²SCAN+rVV10, optB88-vdW and RPBE are single points on those structures. optB88-vdW is close kin to rev-vdW-DF2, so their agreement shows little, and RPBE has no dispersion, so it binds large fragments too weakly. A star marks what is adsorbed. Each fragment is alone in its cell on a clean face, where a film that grows is crowded and rough. Energies are electronic, with no zero-point energy unless they say so. The slab is Ti24Si48, with its lowest 36 atoms held, in a cell of 1.11 nm² by 22.5 Å, with a dipole correction. Its k-mesh is 2×2 shifted for structures and 3×3 shifted for energies, which are extrapolated from a Gaussian smearing of 0.2 eV. Each energy had a search for lower electronic states. rev-vdW-DF2's also tested for a magnet, and the other methods have spin only where it found one. Wavenumbers are with the slab held still, so by the reduced mass the stretch of a bond to one of its atoms is too low, by up to about half where that atom is much the lighter. Reactants and products are each at their lowest found, and apart, from runs that aren't among those timed here. For a metal complex that any cycle doses, a whole silane, H2, O2, O3 and N2O, that is only among the forms in which it lands from the gas. Free molecules and solids were relaxed in rev-vdW-DF2 too, in cells and meshes of their own, and each method has one cutoff for them and the slab. Atoms count as bonded within 1.22 times the sum of their covalent radii plus 0.1 Å, and hollows of different stacking aren't told apart.", "search": "The learned potential PET-MAD began 18 scans and 40 guesses with the bonds half made, and refined the lowest, which it also tried at 24 other places. Another learned potential climbed from 32 copies of the lowest tops. DFT tried 2 of the lowest paths, and a lower one may exist. Moves between sites and conformers are taken to be faster than the step. One calculator jumped between all these structures, which is the likely cause of any warning on its trajectory's energy.", "known_errors": ["Against 15 barriers of small molecules on Ru, Rh, Ir and NiAl, derived from measurements (three are those of functionals that match molecular beams, one of them RPBE), the mean absolute error was 0.41 eV (46% of the mean size) in rev-vdW-DF2, 0.50 (55%) in r²SCAN+rVV10, 0.35 (39%) in optB88-vdW and 0.16 (18%) in RPBE. On average rev-vdW-DF2 put the 7 from the gas 0.56 eV (77%) too low, the 5 splittings on the surface 0.29 eV (31%) too low and the 3 recombinations 0.28 eV (22%) too high. In rev-vdW-DF2, 29 differences between them of over 0.2 eV (0.87 on average) were 58% off, and 86% had the right sign. So rev-vdW-DF2 missed our pass mark (0.2 eV and 25%, with differences under 50% off and 85% right in sign). RPBE met it. Trends between faces are barely tested. No measured case had a halogen, a precursor or a large ligand, or was on Mo or a silicide.", "A random 162 steps were searched again on PET-MAD alone, about three times as hard and from another seed. In rev-vdW-DF2 its top was over 0.1 eV lower (about 14% of a typical barrier) in 24, and that much higher in 11. Only 10 of the lower ones were converged saddles that lead to the products, and those were at most 0.5 eV lower.", "As a test of the program alone, VASP made r²SCAN+rVV10 single points on the same structures for 1099 steps of smaller fragments without spin. Its barriers differed from our DFT code's by a mean 0.004 eV (0.6% of their mean size), and by at most 0.03."], "outcome": "The top is a saddle that was converged on DFT's forces, with a negative curvature along its mode. DFT relaxations from its two sides gave the structures before and after it. Those could stop at 0.05 eV/Å, so either may be a shelf and no true minimum.", "top_above_the_reactants_eV": {"rev-vdW-DF2": 0.21, "r²SCAN+rVV10": 0.2, "optB88-vdW": 0.19, "RPBE": 0.2, "range": "0.02 eV, 10% of their mean size (0.02 eV without RPBE)"}, "top_above_the_free_molecule_eV": {"rev-vdW-DF2": -1.38, "r²SCAN+rVV10": -1.41, "optB88-vdW": -1.33, "RPBE": -0.5, "range": "0.91 eV, 79% of their mean size (0.08 eV without RPBE)", "signs": "agree"}, "reaction_energy_eV": {"rev-vdW-DF2": -1.11, "r²SCAN+rVV10": -1.25, "optB88-vdW": -1.12, "RPBE": -1.19, "range": "0.14 eV, 12% of their mean size (0.14 eV without RPBE)", "signs": "agree"}, "rates": {"about": "By transition-state theory, at kT/h over the highest in free energy of the top and the two sides, with no tunnelling, diffusion or count of equivalent paths. Where two fragments meet, a constant is per site, and is to be multiplied by both coverages. The adsorbate's atoms vibrate harmonically on a rigid slab, with imaginary modes and those under 50 cm⁻¹ raised to that, which understates the entropy of what is loosely bound.", "°C": [200, 300, 400], "forward": {"rev-vdW-DF2_zero_point_change_to_the_top_eV": -0.01, "rev-vdW-DF2_prefactor_over_the_top_at_300_°C_per_s": "4.8e+12", "log10_rate_constant_per_s": {"rev-vdW-DF2": [10.6, 11.0, 11.2], "r²SCAN+rVV10": [10.7, 11.0, 11.3], "optB88-vdW": [10.8, 11.1, 11.4], "RPBE": [10.6, 11.0, 11.3], "range": [0.2, 0.1, 0.2], "range_without_RPBE": [0.2, 0.1, 0.2]}}, "backward": {"rev-vdW-DF2_zero_point_change_to_the_top_eV": 0.02, "rev-vdW-DF2_prefactor_over_the_top_at_300_°C_per_s": "7.7e+12", "log10_rate_constant_per_s": {"rev-vdW-DF2": [-1.4, 1.1, 2.9], "r²SCAN+rVV10": [-2.8, -0.1, 1.9], "optB88-vdW": [-1.3, 1.3, 3.0], "RPBE": [-2.2, 0.4, 2.3], "range": [1.5, 1.4, 1.1], "range_without_RPBE": [1.5, 1.4, 1.1]}}, "from_the_gas": {"about": "Of an ideal gas that is trapped at every collision, and then either leaves or takes this step, on 15 sites a nm².", "collisions_per_site_and_s_at_10_Pa": [9900.0, 9000.0, 8300.0], "log10_chance_per_collision": {"rev-vdW-DF2": [0.0, 0.0, 0.0], "r²SCAN+rVV10": [0.0, 0.0, 0.0], "optB88-vdW": [0.0, 0.0, 0.0], "RPBE": [0.0, -0.1, -0.3], "range": [0.0, 0.1, 0.3], "range_without_RPBE": [0.0, 0.0, 0.0]}}}, "in_rev-vdW-DF2": {"apart": {"SiH3Cl*": "Si to 2 Ti; H to 1 Ti; Cl to 1 Ti", "Cl*": "Cl to 1 Ti", "SiH3*": "Si to 3 Si and 2 Ti; H to 1 Ti (×2)"}, "along_the_path": {"before": {"eV_against_the_top_on_the_structures_mesh": -0.21, "parting_Si1–Cl5_Å": 2.52, "bonded": "Si to 2 Ti; H to 1 Ti; Cl to 1 Ti"}, "top": {"eV_against_the_top_on_the_structures_mesh": 0.0, "parting_Si1–Cl5_Å": 3.07, "bonded": "Si to 1 Si and 2 Ti; H to 1 Ti; Cl to 1 Ti"}, "after": {"eV_against_the_top_on_the_structures_mesh": -0.6, "parting_Si1–Cl5_Å": 3.6, "bonded": "Si to 1 Si and 1 Ti; H to 1 Ti; Cl to 1 Ti"}}, "at_the_top": {"bonds_to_the_slab_Å": {"Si1–Si(s)": [2.51], "Si1–Ti(s)": [2.62, 3.07], "H4–Ti(s)": [1.92], "Cl5–Ti(s)": [2.29]}, "own_bonds_Å": {"Si1–H2": 1.49, "Si1–H3": 1.5, "Si1–H4": 1.59}, "bader_charge_e": -0.76, "bader_charges_e": {"Si1": 1.74, "H2": -0.62, "H3": -0.62, "H4": -0.64, "Cl5": -0.61}, "work_function_eV": {"clean": 4.38, "with_it": 4.69}, "d_band_centre_of_the_bonded_atoms_when_clean_eV": 1.09, "largest_move_of_a_slab_atom_Å": 0.21, "wavenumbers_cm-1": "128i 60 70 165 256 275 354 385 602 732 902 1215 1557 2131 2133", "structure_Å": "Si1 0.00 0.00 1.83; H2 -1.24 0.04 2.65; H3 1.16 -0.02 2.76; H4 -0.05 -1.47 1.22; Cl5 -1.07 2.84 2.30; Ti(s) -0.31 -0.92 -0.60; Ti(s) -1.29 2.20 0.11; Si(s) 1.25 1.06 -0.07"}}, "doubts": ["Some of these results are doubtful; see the notes after them."], "notes_on_the_results": {"doubts": ["On PET-MAD the molecule broke as it landed in 7 of 40 tries, so it probably also has a faster way to split than this one."]}, "run_times": ["a search for a fragment's poses with the learned potential PET-MAD (77 atoms): 221 s on 16 vCPUs (Intel Xeon).", "a search for a step's saddles with the learned potential PET-MAD (77 atoms): 685 s on 16 vCPUs (Intel Xeon).", "rev-vdW-DF2 search for a saddle and its ends in our DFT code, with the learned potential PET-MAD choosing the steps (77 atoms): 300 s on 16 vCPUs (AMD EPYC).", "rev-vdW-DF2 relaxation of a slab in our DFT code (72 atoms): 31 s on 16 vCPUs (AMD EPYC).", "rev-vdW-DF2 single point on a slab in our DFT code, with a search for lower electronic states, 3 runs (72 to 77 atoms): 17 to 195 s each on 16 vCPUs (AMD EPYC, Intel Xeon).", "r²SCAN+rVV10 single point on a slab in our DFT code, with a search for lower electronic states, 2 runs (72 to 77 atoms): 82 to 97 s each on 16 vCPUs (AMD EPYC).", "optB88-vdW single point on a slab in our DFT code, with a search for lower electronic states, 2 runs (72 to 77 atoms): 34 to 41 s each on 16 vCPUs (AMD EPYC).", "RPBE single point on a slab in our DFT code, with a search for lower electronic states, 2 runs (72 to 77 atoms): 38 to 59 s each on 16 vCPUs (Intel Xeon).", "searches for saddles and their ends with a learned potential, and not DFT (77 atoms): 22 s on one shared H100.", "rev-vdW-DF2 force constants of an adsorbate by finite differences in our DFT code (77 atoms): 548 s on 16 vCPUs (AMD EPYC)."]}